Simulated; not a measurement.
{"formula": "Li2YSbS4", "space_group": "Imma", "property": "spin–orbit splittings at the band edges", "method": {"name": "r²SCAN with spin–orbit coupling", "program": "dft", "known_error": "In our tests on 11 semiconductors with no atom heavier than tellurium, r²SCAN's split-off energies were typically 5% under the measured ones (in Carrier and Wei, arXiv:cond-mat/0403409), while its gaps are usually too narrow, and its spin splittings have had only one test against measurement (Sakano et al., arXiv:1205.3005)."}, "notes": ["The bands, and so the gap, were made self-consistent with spin–orbit coupling, with no atom moved.", "The crystal has an inversion, which with time reversal keeps every level twofold, so no band's spins are split.", "Coordinates of k are in the reciprocal axes of the conventional cell.", "The remaining notes are on the crystal's structure and ground state.", "The gap in r²SCAN is typically 20 to 30% too narrow, by our tests."], "values": {"r²SCAN_gap_without_the_coupling_eV": 1.85, "r²SCAN_gap_with_the_coupling_eV": 1.8, "valence_top_at": "zone-boundary point k = (0, 0, 1)", "conduction_bottom_at": "zone-boundary point k = (0, 0.5, 0.5)", "valence_spin_splitting_meV": 0, "valence_spin_splitting_coefficient_α_eV_Å": 0, "conduction_spin_splitting_meV": 0, "conduction_spin_splitting_coefficient_α_eV_Å": 0}, "structure": {"cell": {"a": 7.7, "b": 7.77, "c": 11.02}, "sites": [["Li", "4a", 0, 0, 0], ["Li", "4c", 0.25, 0.25, 0.25], ["Y", "4b", 0, 0, 0.5], ["Sb", "4d", 0.25, 0.25, 0.75], ["S", "8h", 0, 0.0027, 0.2513], ["S", "8i", 0.2502, 0.25, 0.9985]], "relaxed_in": "r²SCAN", "starting_structure": "a calculated one from the Alexandria database"}, "ground_state": {"method": "r²SCAN", "program": "dft", "energy_above_hull_meV_per_atom": 32, "magnetic_order": "none"}, "notes_on_the_results": {"notes": ["Without the coupling, neither edge is a threefold level that lies clear of the other bands, so no split-off energy is given."]}, "run_times": {"this_property": ["r²SCAN+SOC single point with band energies (16 atoms, 3×3×3 k-mesh, with a search for the band edges over many further k-points): 8 s on 16 vCPUs (AMD EPYC)."]}}